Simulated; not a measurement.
{"formula": "Y2MnNiAl4", "space_group": "Amm2", "property": "electric field gradients and quadrupole couplings", "method": {"name": "r²SCAN", "program": "our DFT code", "known_error": "In our tests on 74 crystals, none a known magnet or with a U, 83 quadrupole couplings lay typically 10% from the measured ones, but small ones can be far off, and in four salts with nearly degenerate d orbitals Fe's Mössbauer splittings were mostly 1.6 to 3 times too large."}, "notes": ["The gradients are for atoms at rest. Vzz is the tensor's principal value of largest size. A coupling is the size of eQVzz/h, for the isotope's tabulated quadrupole moment Q (Stone, IAEA, INDC(NDS)-0833, 2021). A site's number counts its element's sites in the structure's order.", "The gradient at Ni is less sure than the known error says. In our repeats of gradients over 0.3 × 10²¹ V/m² that passed our other checks, our DFT code's and VASP's sizes differed by over a quarter at 17 of 48 sites of Ni and 12 of 44 of Ir, against 4% of all others.", "The gradients are those of the magnetic state, whose order, uneven filling of the orbitals or slight distortion can give a site a gradient or an asymmetry that the structure's symmetry forbids. Where it makes a site's atoms differ, the largest is given. An NQR line leaves out the hyperfine field of that order, which would split it.", "The remaining notes are on the crystal's structure and ground state.", "r²SCAN can give a metal moments that are too large, or that the real one lacks, and can choose the wrong order."], "caution": "Some of these results are doubtful; see the notes after them.", "values": {"sites": {"Y1": {"Vzz_1e21_V_per_m2": 4.31, "asymmetry": 0.9}, "Y2": {"Vzz_1e21_V_per_m2": -5.68, "asymmetry": 0.52}, "Mn": {"Vzz_1e21_V_per_m2": -1.19, "asymmetry": 0.14, "isotope": "55Mn", "quadrupole_coupling_size_MHz": 9.47, "highest_NQR_line_MHz": 2.83}, "Ni": {"Vzz_1e21_V_per_m2": 3.79, "asymmetry": 0.16, "isotope": "61Ni", "quadrupole_coupling_size_MHz": 14.8, "highest_NQR_line_MHz": 7.45}, "Al1": {"Vzz_1e21_V_per_m2": 1.85, "asymmetry": 0.41, "Vzz_axis": "along c", "isotope": "27Al", "quadrupole_coupling_size_MHz": 6.57, "highest_NQR_line_MHz": 1.91}, "Al2": {"Vzz_1e21_V_per_m2": 2.34, "asymmetry": 0.64, "Vzz_axis": "along c", "isotope": "27Al", "quadrupole_coupling_size_MHz": 8.29, "highest_NQR_line_MHz": 2.33}}}, "structure": {"cell": {"a": 6.837, "b": 4.19, "c": 10.313}, "sites": [["Y", "2a", 0, 0, 0], ["Y", "2b", 0.5, 0, 0.1344], ["Mn", "2a", 0, 0, 0.2779], ["Ni", "2b", 0.5, 0, 0.8574], ["Al", "4c", 0.2042, 0, 0.7173], ["Al", "4c", 0.3121, 0, 0.4178]], "relaxed_in": "r²SCAN", "starting_structure": "a calculated one from the Open Quantum Materials Database"}, "ground_state": {"method": "r²SCAN", "program": "our DFT code", "energy_above_hull_meV_per_atom": 69, "magnetic_order": "antiferromagnetic"}, "notes_on_the_results": {"notes": ["By Löwdin's projections, Al1's p orbital along the axis of Vzz holds 0.76 electrons, and the two across it 0.85 each on average; Al2's p orbital along the axis of Vzz holds 0.74 electrons, and the two across it 0.86 each on average. These counts move charge from anions to cations, so they compare only between sites with like neighbours, and to about 0.03 electron. In our tests an imbalance of under 0.2 electron followed the gradient poorly.", "At Y1, Y2, Mn and Ni, a coarser mesh of k-points may change the gradient by up to a quarter, or by 0.04 × 10²¹ V/m² where it is small.", "Where the asymmetry is near 1, Vzz's sign and axis say little.", "The remaining notes are on the crystal's structure and ground state.", "Against the structure on which the magnetic orders were first compared, the lowest one's relaxation strains the crystal by up to 1.3% and shifts atoms by up to 0.05 Å."]}, "run_times": {"this_property": ["Our DFT code, r²SCAN single point with electric field gradients, 2 runs (16 atoms, spin-polarised): 57 s (288 k-points) and 1.8 min (768 k-points) on 16 vCPUs (Intel Xeon).", "Our DFT code, r²SCAN single point (16 atoms, 288 k-points, spin-polarised): 53 s on 16 vCPUs (Intel Xeon).", "Together these used 58 vCPU-minutes."]}}